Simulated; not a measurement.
{"formula": "Pb3(B3O7)(NO3)", "space_group": "Pnma", "property": "relaxed structure and ground state", "method": {"name": "PBEsol", "program": "dft", "in_general": "The crystal is relaxed with density functional theory in a plane-wave PAW code, using PBEsol, a GGA functional, with spin. DFT starts from a learned potential's guess (PET-MAD or PET-OMat) where that lies near the starting structure, and from the starting structure too where the guess goes far. A few collinear magnetic orders are tried wherever a moment survives, and the relaxation keeps the starting symmetry unless such an order lowers it. All this is at 0 K, for perfectly ordered crystals, without zero-point energy, spin–orbit coupling, a Hubbard U or long-range dispersion forces.", "caveats": ["Spin–orbit coupling, which is left out, may narrow this gap. In our tests on 186 insulators with lead, pooled over methods from PBE and r²SCAN to hybrids and G₀W₀, it took 0.3 eV off the gap in the median, and up to 1.4."]}, "values": {"volume_Å3_per_atom": 13.59, "density_g_per_cm3": 5.95, "formation_energy_eV_per_atom": -1.663, "band_gap_eV": 3.02, "least_direct_gap_eV": 3.06, "magnetic_order": "none"}, "structure": {"cell": {"a": 10.398, "b": 8.067, "c": 11.016}, "sites": [["Pb", "4c", 0.2311, 0.25, 0.0375], ["Pb", "8d", 0.0741, 0.523, 0.7724], ["B", "4c", 0.1619, 0.25, 0.303], ["B", "8d", 0.1233, 0.0994, 0.4973], ["N", "4c", 0.3909, 0.25, 0.5846], ["O", "4c", 0.0589, 0.25, 0.2105], ["O", "4c", 0.1056, 0.25, 0.5577], ["O", "4c", 0.2864, 0.25, 0.2395], ["O", "4c", 0.3849, 0.25, 0.6983], ["O", "8d", 0.1035, 0.6145, 0.0278], ["O", "8d", 0.1194, 0.5432, 0.5638], ["O", "8d", 0.1515, 0.0967, 0.3756]], "relaxed_in": "PBEsol", "starting_structure": "a measured one from the Crystallography Open Database", "before_relaxation": {"space_group": "Pnma", "cell": {"a": 10.348, "b": 7.891, "c": 11.212}, "sites": [["Pb", "4c", 0.2237, 0.25, 0.0362], ["Pb", "8d", 0.0867, 0.5191, 0.7647], ["B", "4c", 0.1539, 0.25, 0.3043], ["B", "8d", 0.1232, 0.0974, 0.4963], ["N", "4c", 0.3838, 0.25, 0.5942], ["O", "4c", 0.0437, 0.25, 0.2223], ["O", "4c", 0.1002, 0.25, 0.5538], ["O", "4c", 0.2734, 0.25, 0.2332], ["O", "4c", 0.3616, 0.25, 0.7012], ["O", "8d", 0.1024, 0.6151, 0.0377], ["O", "8d", 0.1209, 0.5484, 0.561], ["O", "8d", 0.1527, 0.0952, 0.3767]]}}, "measured": ["Measured at an unlisted temperature: a = 10.348 Å, b = 7.891 Å and c = 11.212 Å (Song et al., Inorganic Chemistry, 2013; COD 4335616). The relaxed volume is 0.9% larger. In the measured cell, the relaxed fractional coordinates put every atom within 0.25 Å of its measured place."], "notes_on_the_results": {"notes": ["Relaxed Pb₃(B₃O₇)(NO₃): space group Pnma, 68 atoms in the primitive cell, 13.59 Å³ per atom, 5.95 g/cm³", "Neighbours: Pb1 has 4 O (3 at 2.30 and 1 at 2.61 Å) [PbO₄, all to one side, with angles of 58, 73, 93 and 112°]. Pb2 has 6 O (3 at 2.30 to 2.36 and 3 at 2.92 to 2.97 Å) [2 more O at 3.08 to 3.13 Å]. B1 has 4 O (1 at 1.47 and 3 at 1.48 Å). B2 has 3 O (1 at 1.36, 1 at 1.37 and 1 at 1.40 Å). N has 3 O (1 at 1.25 and 2 at 1.26 Å). O1 has 1 B at 1.48 Å and 3 Pb (2 at 2.30 and 1 at 2.61 Å). O2 has 2 B at 1.40 Å (121° apart). O3 has 1 B at 1.47 Å and 3 Pb (1 at 2.30 and 2 at 2.36 Å). O4 has 1 N at 1.25 Å and 2 Pb at 2.97 Å. O5 has 1 N at 1.26 Å and 1 Pb at 2.92 Å (N–O–Pb 134°). O6 has 1 B at 1.36 Å and 2 Pb at 2.30 and 2.35 Å. O7 has 2 B at 1.37 and 1.48 Å (122° apart) and 1 Pb at 2.92 Å. The shortest Pb–B distance is 3.01 Å, Pb–N 3.31 Å and Pb–Pb 3.66 Å.", "Formation energy: −1.663 eV per atom, from fcc Pb (space group Fm-3m), α-rhombohedral B (space group R-3m), N₂ molecules and O₂ molecules.", "Magnetism: no moments survive from a start with parallel spins.", "Band gap (PBEsol): 3.02 eV, indirect, from Γ to the zone-boundary point k = (0.5, 0, 0.5). The least direct gap is 3.06 eV, at Γ. Spin–orbit coupling, which is left out, may narrow this gap. In our tests on 186 insulators with lead, pooled over methods from PBE and r²SCAN to hybrids and G₀W₀, it took 0.3 eV off the gap in the median, and up to 1.4. Here k is in the reciprocal axes of the conventional cell."]}, "run_times": {"this_calculation": ["The learned potential PET-MAD, first guess at the structure, which DFT may not use (68 atoms): 22 s on 4 vCPUs (Intel Xeon).", "PBEsol single point (68 atoms, 12 k-points, spin-polarised): 15 s on 16 vCPUs (AMD EPYC).", "PBEsol relaxation, 2 runs (68 atoms): 30 s (54 k-points, 2 steps) and 45 s (12 k-points, 13 steps) on 16 vCPUs (Intel Xeon).", "PBEsol single point with band energies, 2 runs (68 atoms, 12 k-points): 15 s (bands at 18 k-points) and 45 s (bands at 48 k-points) on 16 vCPUs.", "Together these used 41 vCPU-minutes."]}}